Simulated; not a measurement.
{"material": "amorphous Dy₀.₉Zr₀.₁O₁.₅₅ on GaN", "family": "amorphous insulators on GaN and silicon carbide", "design": {"channel": "GaN", "host": "Dy", "guest": "Zr", "share": 0.1, "nitrogen": 0}, "what": "one cell of amorphous Dy₀.₉Zr₀.₁O₁.₅₅", "formula": "Dy34Zr4O59", "method": "Quenched from the melt with the learned potential PET-MAD, which also gave the vibrations, and relaxed with its cell in r²SCAN (our DFT code). The gap with vibrations is from one snapshot, so its difference from the gap at rest is noisy. A gap is at Γ. It passes over one filled level for every 20 anions, and up to as many empty ones that are spread over fewer than ten atoms. The optical permittivity is from r²SCAN in VASP.", "check_against_measurements": {"summary": "Barriers for holes were compared with 18 photoemission values from three groups, mostly of simple oxides on GaN. A change of insulator within one group's values was 0.63 eV off, against 1.03 eV for predicting no change, but among the metal oxides alone it was hardly better than predicting no change. Barriers for electrons failed the same check (1.6 eV off, no better than no change), and oxynitrides, the interface's own dipole and the other properties are unchecked.", "properties": {"barrier for holes": {"bar": "missed, with an error in a change of 0.63 eV, where 0.5 was allowed and predicting no change gives 1.03", "least_change_taken_as_resolved": "0.65 eV"}}, "failed": {"barrier for electrons": "an error in a change of 1.63 eV, against a bar of 0.50 and 1.60 for predicting no change"}}, "known_limit": "Against 12 measured cases on GaN and SiC, ten of this method's conduction edges were within about 0.8 eV, as often high as low. MgO's was about 3 eV too low, and that of an oxide of Al and Ti 1.5 eV too high. So a change in the barrier for electrons between insulators was no better than predicting none. Where our DFT code holds a lanthanide's 4f shell in the core, it uses pslibrary's PAW files with an added f projector. That projector was set by agreement with VASP, so a repeat in VASP isn't wholly independent.", "caveats": ["The learned potential treated Dy as Y. DFT has Dy with its 4f shell in the core, so the edges leave out any 4f levels.", "By our own rule, a cell is partly crystallised if its cations' strongest Bragg peak is over half a perfect crystal's. Glassy ones have 0.15 to 0.4 of it, and some lie between.", "The hybrid's gaps of these glasses can miss those of real films by about 2 eV either way. Silica's is 9.9 eV against a measured 8.9 (Afanas'ev and Stesmans, 2000), and MgO's barriers on GaN are 2.3 eV for holes and 0.1 for electrons, against a measured 1.2 and 2.8 (Supardan and colleagues, 2019)."], "quench_ps": 13.8, "partly_crystallised": false, "density_g_cm3": 7.966, "optical_permittivity_zz": 3.88, "gap_ev": {"r2scan": 4.157, "hse06": 5.163, "dielectric_dependent_pbe0": 5.973, "dielectric_dependent_pbe0_with_vibrations": 5.645}, "cations": {"Dy": {"anions_around": 6.147, "median_bond_angstrom": 2.283}, "Zr": {"anions_around": 6.0, "median_bond_angstrom": 2.13}}, "largest_force_left_ev_angstrom": 0.057, "structure_from_learned_potential": {"lattice_angstrom": [[11.285, 0.0, 0.0], [0.0, 11.285, 0.0], [0.0, 0.0, 11.285]], "sites_fractional": [["O", 0.886, 0.3517, 0.5846], ["O", 0.8742, 0.5437, 0.7234], ["O", 0.9687, 0.7184, 0.9502], ["O", 0.1003, 0.2284, 0.1067], ["Dy", 0.5426, 0.6915, 0.3724], ["Zr", 0.7522, 0.3322, 0.9384], ["O", 0.1961, 0.3526, 0.8106], ["Dy", 0.2557, 0.2257, 0.285], ["Dy", 0.8999, 0.6443, 0.3971], ["O", 0.1612, 0.5949, 0.7651], ["O", 0.081, 0.4964, 0.0719], ["Dy", 0.7263, 0.9515, 0.5093], ["O", 0.6036, 0.3248, 0.5352], ["O", 0.9039, 0.02, 0.1604], ["O", 0.3563, 0.3013, 0.1284], ["Dy", 0.7276, 0.4688, 0.6063], ["Zr", 0.296, 0.4785, 0.6996], ["O", 0.1418, 0.8835, 0.4586], ["Dy", 0.9557, 0.1363, 0.997], ["Dy", 0.249, 0.6674, 0.9269], ["O", 0.6826, 0.0727, 0.6561], ["O", 0.8135, 0.3386, 0.1186], ["Dy", 0.0176, 0.0274, 0.3355], ["O", 0.4474, 0.992, 0.1004], ["Dy", 0.5116, 0.7361, 0.6735], ["Dy", 0.2446, 0.9856, 0.0489], ["Dy", 0.8004, 0.6622, 0.8369], ["O", 0.0911, 0.6497, 0.2967], ["Dy", 0.7809, 0.8683, 0.1947], ["O", 0.8773, 0.4896, 0.2893], ["O", 0.3544, 0.6381, 0.2898], ["Zr", 0.9799, 0.863, 0.5684], ["O", 0.3355, 0.8453, 0.9376], ["Dy", 0.7341, 0.5229, 0.1605], ["Dy", 0.4031, 0.9726, 0.8023], ["Dy", 0.9895, 0.8852, 0.8507], ["Dy", 0.4189, 0.4974, 0.1666], ["O", 0.5787, 0.1911, 0.2181], ["Dy", 0.2292, 0.7997, 0.29], ["O", 0.3876, 0.6266, 0.7895], ["O", 0.1565, 0.1337, 0.4321], ["Dy", 0.9892, 0.3653, 0.2039], ["Dy", 0.5086, 0.0, 0.283], ["Dy", 0.4911, 0.1859, 0.0336], ["Dy", 0.0172, 0.4222, 0.7324], ["O", 0.1046, 0.885, 0.7021], ["O", 0.8575, 0.6926, 0.1854], ["O", 0.5814, 0.4869, 0.2716], ["O", 0.75, 0.5167, 0.96], ["O", 0.3361, 0.5987, 0.557], ["O", 0.1629, 0.425, 0.5773], ["O", 0.1675, 0.768, 0.0955], ["O", 0.101, 0.0277, 0.9224], ["O", 0.9148, 0.0356, 0.536], ["O", 0.7148, 0.604, 0.4613], ["Dy", 0.2272, 0.518, 0.4047], ["Dy", 0.0375, 0.2777, 0.4859], ["O", 0.7019, 0.0121, 0.3273], ["O", 0.3277, 0.5083, 0.992], ["Dy", 0.5392, 0.2244, 0.6897], ["O", 0.5747, 0.3558, 0.9908], ["O", 0.0297, 0.6905, 0.5435], ["O", 0.4076, 0.1375, 0.3871], ["O", 0.1271, 0.3672, 0.3358], ["Zr", 0.0259, 0.6573, 0.1185], ["O", 0.7039, 0.3084, 0.7648], ["O", 0.8579, 0.8303, 0.7059], ["O", 0.8799, 0.8456, 0.4014], ["O", 0.7396, 0.1512, 0.0039], ["O", 0.9297, 0.2073, 0.3244], ["O", 0.3861, 0.8792, 0.3732], ["O", 0.1865, 0.9936, 0.2305], ["O", 0.6347, 0.5991, 0.7425], ["O", 0.5587, 0.8552, 0.8201], ["O", 0.536, 0.1069, 0.855], ["O", 0.8814, 0.0455, 0.8355], ["Dy", 0.2998, 0.0078, 0.5002], ["Dy", 0.8546, 0.1778, 0.6867], ["O", 0.5899, 0.8163, 0.515], ["O", 0.7158, 0.8663, 0.0077], ["O", 0.3085, 0.1419, 0.9397], ["Dy", 0.5253, 0.5117, 0.885], ["O", 0.047, 0.2121, 0.6723], ["Dy", 0.5285, 0.8119, 0.0318], ["Dy", 0.2176, 0.3457, 0.0021], ["Dy", 0.7683, 0.1652, 0.2112], ["Dy", 0.6957, 0.9998, 0.8601], ["O", 0.4392, 0.3866, 0.7467], ["O", 0.5351, 0.6219, 0.0518], ["O", 0.5947, 0.8077, 0.228], ["O", 0.3581, 0.3918, 0.3458], ["Dy", 0.5275, 0.3117, 0.3655], ["O", 0.9263, 0.2959, 0.8773], ["O", 0.3556, 0.8623, 0.6467], ["Dy", 0.1921, 0.1598, 0.7752], ["Dy", 0.2078, 0.7355, 0.6256], ["O", 0.348, 0.1136, 0.6686]]}, "structure_after_r2scan": {"lattice_angstrom": [[11.388, -0.188, -0.199], [-0.188, 11.187, 0.309], [-0.199, 0.309, 11.197]], "sites_fractional": [["O", 0.8863, 0.3578, 0.5699], ["O", 0.8668, 0.5256, 0.7328], ["O", 0.9586, 0.7154, 0.9506], ["O", 0.1088, 0.2257, 0.1123], ["Dy", 0.5483, 0.6764, 0.3756], ["Zr", 0.759, 0.3372, 0.9358], ["O", 0.2018, 0.3481, 0.8055], ["Dy", 0.251, 0.2247, 0.2832], ["Dy", 0.9102, 0.648, 0.3902], ["O", 0.1553, 0.586, 0.7642], ["O", 0.1026, 0.5138, 0.064], ["Dy", 0.7282, 0.9414, 0.522], ["O", 0.6032, 0.3214, 0.5348], ["O", 0.9029, 0.0266, 0.1657], ["O", 0.365, 0.2991, 0.1324], ["Dy", 0.7288, 0.4637, 0.6006], ["Zr", 0.2974, 0.4796, 0.6988], ["O", 0.141, 0.8808, 0.4641], ["Dy", 0.9586, 0.1329, 0.9961], ["Dy", 0.235, 0.6542, 0.9328], ["O", 0.6749, 0.0648, 0.6535], ["O", 0.7995, 0.3509, 0.1273], ["Dy", 0.0171, 0.0302, 0.3355], ["O", 0.4376, 0.9848, 0.109], ["Dy", 0.5013, 0.7369, 0.6729], ["Dy", 0.2413, 0.9783, 0.0527], ["Dy", 0.8002, 0.6581, 0.8226], ["O", 0.1012, 0.6557, 0.3118], ["Dy", 0.7744, 0.876, 0.2072], ["O", 0.9201, 0.5203, 0.2422], ["O", 0.3593, 0.6414, 0.2799], ["Zr", 0.9812, 0.8626, 0.5686], ["O", 0.3292, 0.8358, 0.9444], ["Dy", 0.733, 0.5342, 0.1553], ["Dy", 0.3989, 0.9633, 0.8061], ["Dy", 0.987, 0.8869, 0.8506], ["Dy", 0.4191, 0.4988, 0.1704], ["O", 0.5791, 0.1842, 0.2169], ["Dy", 0.2311, 0.8052, 0.295], ["O", 0.3786, 0.6257, 0.7895], ["O", 0.155, 0.1365, 0.4394], ["Dy", 0.9937, 0.3648, 0.1816], ["Dy", 0.5079, 0.9947, 0.2918], ["Dy", 0.4862, 0.1829, 0.0357], ["Dy", 0.0199, 0.4204, 0.7301], ["O", 0.1052, 0.8792, 0.7086], ["O", 0.8567, 0.7135, 0.1847], ["O", 0.5854, 0.4785, 0.2694], ["O", 0.7389, 0.5217, 0.9576], ["O", 0.335, 0.6085, 0.5529], ["O", 0.1618, 0.4286, 0.5706], ["O", 0.1569, 0.7807, 0.0995], ["O", 0.1001, 0.03, 0.9203], ["O", 0.9146, 0.038, 0.5351], ["O", 0.7292, 0.5941, 0.4407], ["Dy", 0.2336, 0.5173, 0.3975], ["Dy", 0.0395, 0.2812, 0.4819], ["O", 0.7015, 0.0114, 0.3384], ["O", 0.3375, 0.5032, 0.9882], ["Dy", 0.5351, 0.2275, 0.6965], ["O", 0.5779, 0.3416, 0.9627], ["O", 0.0147, 0.6885, 0.5552], ["O", 0.4063, 0.1342, 0.3844], ["O", 0.1278, 0.3695, 0.3247], ["Zr", 0.0201, 0.657, 0.1253], ["O", 0.7172, 0.295, 0.7608], ["O", 0.8548, 0.8314, 0.6996], ["O", 0.8871, 0.8486, 0.3991], ["O", 0.7529, 0.1571, 0.0049], ["O", 0.9324, 0.2139, 0.3186], ["O", 0.3827, 0.88, 0.3886], ["O", 0.1863, 0.0, 0.2357], ["O", 0.6306, 0.5973, 0.7314], ["O", 0.5537, 0.8517, 0.8237], ["O", 0.5312, 0.101, 0.8616], ["O", 0.8779, 0.0474, 0.8344], ["Dy", 0.2993, 0.0096, 0.5032], ["Dy", 0.8471, 0.174, 0.6712], ["O", 0.5954, 0.7988, 0.5144], ["O", 0.6988, 0.8853, 0.0245], ["O", 0.305, 0.1472, 0.9434], ["Dy", 0.527, 0.515, 0.8879], ["O", 0.0381, 0.2188, 0.6807], ["Dy", 0.5222, 0.8103, 0.0417], ["Dy", 0.2257, 0.3381, 0.9985], ["Dy", 0.7677, 0.1677, 0.2099], ["Dy", 0.691, 0.0047, 0.8656], ["O", 0.4421, 0.3909, 0.7383], ["O", 0.547, 0.6182, 0.0576], ["O", 0.589, 0.8063, 0.237], ["O", 0.3612, 0.3899, 0.3476], ["Dy", 0.5266, 0.3013, 0.3618], ["O", 0.9405, 0.3142, 0.9075], ["O", 0.3512, 0.8635, 0.6491], ["Dy", 0.1929, 0.1569, 0.7727], ["Dy", 0.202, 0.733, 0.6227], ["O", 0.3472, 0.1144, 0.6712]]}, "run_times": ["r²SCAN and HSE06 on the channel's crystal in our DFT code (4 atoms): 11 s on 16 vCPUs (Intel Xeon).", "melt, quench and vibrations of the glass with PET-MAD, 6 runs (97 atoms): 783 to 2,592 s each on 4 vCPUs (AMD EPYC, Intel Xeon).", "r²SCAN relaxation of the glass in our DFT code, 6 runs (97 atoms): 137 to 662 s each on 16 vCPUs (AMD EPYC, Intel Xeon).", "levels of the glass in our DFT code, once with HSE06 and twice with dielectric-dependent PBE0, 6 runs (97 atoms): 318 to 1,573 s each on 16 vCPUs (Intel Xeon).", "melt and quench of the insulator on the channel with PET-MAD, 10 runs (279 atoms): 537 to 4,235 s each on 16 vCPUs (AMD EPYC, Intel Xeon).", "r²SCAN relaxation of the stack in our DFT code, 10 runs (369 atoms): 429 to 1,408 s each on 16 vCPUs (Intel Xeon)."]}